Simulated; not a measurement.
{"formula": "CeOs4B4", "space_group": "P4_2/n", "property": "phonon spectrum", "method": {"name": "harmonic phonons by finite displacements in r²SCAN", "program": "The DFT code for the forces and phonopy 4.13 for the interpolation, with our own scripts for the force constants and sums", "known_error": "Our tests against measurement had no spectrum whose electrons changed their state."}, "notes": ["The values leave out spin–orbit coupling.", "The remaining notes are on the crystal's structure and ground state.", "r²SCAN leaves the 4f electron of trivalent Ce at the Fermi level, which can make an insulator a metal. A partly filled 4f shell has several states in r²SCAN, and a calculation can end in one that is up to 0.1 eV per atom above the lowest.", "In our tests on intermetallic compounds and pnictides of trivalent Ce, HSE06 closed so narrow a gap in about half, and widened it in most others. So the gap in r²SCAN can be too wide as well as too narrow, and the crystal may be a metal.", "r²SCAN can choose the wrong magnetic order, or give one to a crystal that really has none."], "caution": "Some of these results are doubtful; see the notes after them.", "values": {"has_imaginary_modes": null, "highest_frequency_cm-1": null, "mean_frequency_cm-1": null, "zero_point_energy_meV_per_atom": null, "vibrational_entropy_J_per_K_mol_atoms": null, "isochoric_heat_capacity_J_per_K_mol_atoms": null}, "structure": {"origin_choice": 2, "cell": {"a": 7.551, "c": 3.998}, "sites": [["Ce", "2a", 0.25, 0.25, 0.25], ["Os", "8g", 0.1056, 0.6418, 0.1397], ["B", "8g", 0.0313, 0.9131, 0.1392]], "relaxed_in": "r²SCAN", "starting_structure": "a calculated one from the Materials Project"}, "ground_state": {"method": "r²SCAN", "program": "dft", "energy_above_hull_meV_per_atom": 0, "magnetic_order": "antiferromagnetic"}, "notes_on_the_results": {"notes": ["The spectrum isn't settled, since shifts of the atoms by about 0.003 Å changed the energy or the moments by more than harmonic forces allow.", "So the following numbers, which the forces give all the same, don't count as values. They may be far off, and show neither that the crystal is stable nor that it would distort. They were found by frozen waves at 6 distinct wavevectors, interpolated by phonopy from a superlattice that is at least 7 Å across. The lowest mode is 41 cm⁻¹ at M.", "At Γ the optical modes are at 61, 65, 87, 121 (×2), 123, 127 (×2), 137, 140 (×2), 142 (×2), 157, 163, 174 (×2), 178, 189, 190 (×2), 198, 200 (×2), 219, 219, 231, 324, 342 (×2), 349, 359 (×2), 360, 413, 536, 547 (×2), 562, 666, 677 (×2), 684 (×2), 689, 689, 699, 797, 814 (×2) and 821 cm⁻¹. The whole spectrum's top is 825 cm⁻¹.", "On the zone's boundary, where a wave doubles the cell, the lowest mode at each point is 41 cm⁻¹ at M, 56 cm⁻¹ at X, 97 cm⁻¹ at R, 97 cm⁻¹ at Z and 98 cm⁻¹ at A. The softest has 50% of its kinetic energy on Os and 48% on Ce. Ce moves furthest.", "The sums over the zone give a mean frequency of 338 cm⁻¹, a zero-point energy of 62.9 meV per atom, and at 298 K an entropy of 22.9 and a heat capacity of 19.4 J/(K·mol of atoms). The lowest gap in the spectrum runs from 235 to 294 cm⁻¹.", "The remaining notes are on the crystal's structure and ground state.", "DFT often gives a metal weak moments that the real one lacks, so this one's may not be real."]}, "run_times": {"this_property": ["r²SCAN single point, 60 runs (spin-polarised): from 98 s (36 atoms, 96 k-points) to 41 min (72 atoms, 48 k-points) on 16 vCPUs (AMD EPYC), summing to 23 h.", "r²SCAN single point, 4 runs (spin-polarised): from 8.0 min (36 atoms, 96 k-points) to 46 min (72 atoms, 48 k-points) on 32 vCPUs (Intel Xeon), summing to 82 min.", "r²SCAN single point, with its SCF unconverged, 4 runs (spin-polarised): from 21 min (36 atoms, 96 k-points) to 64 min (72 atoms, 48 k-points) on 16 vCPUs (AMD EPYC), summing to 3.0 h.", "phonopy, phonon spectrum and thermal properties from given force constants (18 atoms): 2 s on 4 vCPUs (AMD EPYC).", "Together these used 454 vCPU-hours."]}}